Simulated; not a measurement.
{"formula": "YbPdBi", "space_group": "F-43m", "property": "magnetic moments under pressure", "method": {"name": "r²SCAN+rVV10, from cells of slightly less and more volume with the shape and atoms relaxed, at 0 K", "program": "dft", "known_error": "In our tests of r²SCAN on three strongly magnetic metals, the net moment's fall with pressure was within 12% of the measured one in two of them, but three times too small in YFe₂, and in 29 crystals whose d ln m/d ln V was 1 or more, another meta-GGA found no magnetic order in half, and typically differed by a factor of two in the rest."}, "notes": ["The values leave out spin–orbit coupling.", "The remaining notes are on the crystal's structure and ground state.", "r²SCAN binds trivalent Yb too weakly, by about 0.6 eV for each Yb atom beyond its usual error, and divalent YbCl₂ by 0.4, in our tests against measurement. It also puts Yb's filled 4f levels too high, which narrows the gap of a compound of divalent Yb or closes it.", "r²SCAN+rVV10 can give a metal moments that are too large, or that the real one lacks, and can choose the wrong order."], "caution": "Some of these results are doubtful; see the notes after them.", "values": {"log_moment_slope_with_log_volume": -0.81, "hydrostatic_bulk_modulus_GPa": 77.4}, "structure": {"cell": {"a": 6.662}, "sites": [["Yb", "4a", 0, 0, 0], ["Pd", "4c", 0.25, 0.25, 0.25], ["Bi", "4b", 0.5, 0.5, 0.5]], "relaxed_in": "r²SCAN+rVV10", "starting_structure": "a calculated one from the Materials Project"}, "ground_state": {"method": "r²SCAN+rVV10", "program": "dft", "energy_above_hull_meV_per_atom": 0, "magnetic_order": "antiferromagnetic", "kind_of_order_is_decided_in_this_method": false}, "notes_on_the_results": {"notes": ["With 2% less and more volume (steps of 0.02 in ln V), and the shape and atoms relaxed, in the same magnetic order, the pressure changes by +1.63 and −1.47 GPa, which is a bulk modulus of 77.4 GPa.", "The integral of the spin density's size, which is 0.15 μB per atom, changes by +1.63% when squeezed and by −1.62% when stretched, so d ln m/d ln V is −0.81.", "Its elastic constants didn't settle whether the structure is mechanically stable, and these results are for it with its symmetry kept.", "The remaining notes are on the crystal's structure and ground state.", "Learned potentials relaxed some other structures of this formula and put them higher, and DFT didn't calculate them, so one may still be lower.", "The magnetic order is undecided, since the lowest states are too close to rank with confidence.", "Spin–orbit coupling takes the ground state's density of states at the Fermi level from 2.07 to 4.07 per eV per atom. So large a change may come from a sharp peak, and is then unreliable.", "Spin–orbit coupling takes the ground state's largest spin moment from 0.38 to 0.26 μB."]}, "run_times": {"this_property": ["r²SCAN+rVV10 relaxation in a fixed cell, with its SCF unconverged, 3 runs (12 atoms, 288 k-points, spin-polarised): 3.1 to 4.3 min each on 16 vCPUs (AMD EPYC), summing to 11 min.", "r²SCAN+rVV10 relaxation in a fixed cell, 5 runs (12 atoms, 288 k-points, spin-polarised, 1 step): 2.0 to 19 min each on 16 vCPUs (AMD EPYC), summing to 53 min.", "Together these used 17 vCPU-hours."]}}